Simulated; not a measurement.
{"formula": "Ti3AuIn2", "space_group": "P4/mmm", "property": "optical response and colour of a metal", "method": {"name": "r²SCAN", "program": "dft", "known_error": "In our tests on 21 metals, its reflectance near 633 nm missed the measured one by 4 percentage points in the median, but by 19 to 28 in copper, TiN and AuAl₂, and in an earlier test by 38 in VN."}, "notes": ["The spectrum is that of independent particles, without local fields or spin–orbit coupling. The free electrons' damping isn't calculated, but taken as 0.1 eV. The transitions between bands are smeared by 0.1 eV, and their lifetimes, which would smooth peaks and dips, are left out.", "A reflectance is a flat surface's at normal incidence, and the colour is that of its mirror reflection in daylight. They and ε are means over polarisations. The film is free-standing and has that mean ε, and the sunlight is AM1.5G. The sphere is far smaller than the wavelength, and a value for a range is a mean over photon energy.", "These are the figures of the magnetic order that is given, and can change much with that order. The plasma energy and colour can be far off if the moments are false.", "The lowest plasmon is taken as the first energy at which ε₁ rises through zero with an ε₂ under 2, or under 5 if that zero is sharp. The strongest peak of energy loss can lie far higher. Over 8 eV ε₁ often grazes zero, so the plasmon can be many eV wide, and another zero could have counted. Its energy hasn't been tested against measurement.", "The remaining notes are on the crystal's structure and ground state.", "r²SCAN can give a metal moments that are too large, or that the real one lacks, and can choose the wrong order."], "values": {"unscreened_plasma_energy_of_free_electrons_eV": 3.45, "least_unscreened_plasma_energy_over_polarisations_eV": 1.51, "polarisation_of_plasmon_and_onset": "across c", "lowest_plasmon_eV": 13.05, "interband_onset_eV": null, "reflectance_percent": {"450 nm": 49, "550 nm": 46, "633 nm": 50, "650 nm": 51}, "permittivity_at_633_nm": {"ε1": 0.21, "ε2": 16}, "interband_ε2": {"0.5 eV": 32, "0.75 eV": 35, "1 eV": 36, "1.25 eV": 29, "1.5 eV": 24, "2 eV": 15, "3 eV": 12, "5 eV": 15}, "colour_CIELAB": {"L*": 74, "a*": 2, "b*": -2, "C*": 2}, "sunlight_absorbed_by_an_opaque_piece_percent": 46, "daylight_through_a_10_nm_film_percent": 28, "width_of_hyperbolic_range_eV": 0.0, "absorption_of_a_small_sphere_in_water_um2_per_um3": {"400 to 700 nm": 16, "700 to 1350 nm": 5.3}, "mean_interband_ε2_from_800_to_2500_nm": 32}, "structure": {"cell": {"a": 2.972, "c": 12.595}, "sites": [["Ti", "1a", 0, 0, 0], ["Ti", "2g", 0, 0, 0.3484], ["Au", "1d", 0.5, 0.5, 0.5], ["In", "2h", 0.5, 0.5, 0.1737]], "relaxed_in": "r²SCAN", "starting_structure": "a calculated one from the Alexandria database"}, "ground_state": {"method": "r²SCAN", "program": "dft", "energy_above_hull_meV_per_atom": 23, "magnetic_order": "ferrimagnetic"}, "notes_on_the_results": {"notes": ["The free electrons' plasma energy is 3.45 eV (4.1 across c and 1.5 along c). The plasmon is given for light polarised across c, where the crystal conducts best. That polarisation's ε₁ first rises through zero at 0.71 eV, but with an ε₂ of 33 that is too damped to count as a plasmon. The lowest zero that is sharp, or has little loss, is the plasmon at 13.05 eV.", "Up to 8 eV, the mean ε₂ of the transitions between bands has local peaks of 37 at 0.9 eV and 16 at 5.2 eV. For light polarised across c, the ε₂ of the transitions between bands is already over 1 at 0.3 eV, the lowest energy that is looked at, so no onset is given. A clear window, in which it stays under 1 just above the plasmon, is looked for only where the plasmon lies under 5 eV.", "At 633 nm, by axis, ε is 0.50 + 17i across c and −0.38 + 14i along c. Depending on the polarisation, it reflects 51% across c and 48% along c, a contrast of 3 points.", "The absorption of a small sphere of it in water has no strong, clear peak between 0.5 and 5 eV. The sphere's plasmon needs ε₁ near −3.5 and a small ε₂.", "From 2.66 eV to 3.30 eV, ε₁ is negative for one polarisation and positive for another, and that is the widest of several such stretches. But to count as hyperbolic it has to be larger in size than ε₂ in both, and no such range is 0.05 eV wide. Within that stretch it comes nearest at 3.05 eV, where ε is −1.1 + 13i across c and 0.84 + 9.1i along c."]}, "run_times": {"this_property": ["r²SCAN single point with independent-particle optics (6 atoms, 784 k-points, 90 bands, k·p interpolation between the k-points, spin-polarised): 4.0 min on 4 vCPUs (AMD EPYC)."]}}